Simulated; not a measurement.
{"material": "Ru(0001) on LaOBr(001) (matlockite structure)", "family": "metal films on oxides and halides", "design": {"metal": "Ru(0001)", "substrate": "LaOBr(001)"}, "interface": "Ru(0001) on LaOBr(001) (matlockite structure)", "metal_structure": "hcp", "model": "A clean film on a clean face, at 0 K. It is strained to a common cell with at least six of its atoms to a layer, and never to a smaller one or a multiple of that, even where the two lattices match, so it usually meets the face at many different sites. The work of adhesion is the work to part them, or twice the metal's surface energy if that is less. The contact angle follows from it by the Young–Dupré equation.", "method": "r²SCAN+rVV10 with PAW at 450 eV, in the DFT code. The learned potential PET-MAD searched for the face's reconstruction and the film's placing, and DFT relaxed the lowest that it found, with the ceramic's lower half held and the film's outer layers rigid. There is no dipole correction. Each material's crystal and surface energy, and an insulator's band edges, were calculated once beforehand, and aren't among this design's timed runs.", "check_against_measurements": {"summary": "The work of adhesion was compared with published wetting, mostly read at second hand (Harding 1970, Ogino 1973, Li 1992, Gladkikh 2015, and others). Nearly all is of liquid drops, whose works were divided by 0.78, the median ratio of the liquids' measured tensions to the calculated surface energies. On 46 pairs, changes were 0.73 J/m² off, against 0.84 for predicting none, but changes of substrate alone were no better than predicting none, and Fe, Co and Ni on silica came out about 1 J/m² too low. So the least change is supported only for a change of metal. A single contact angle, fitted to all pairs, does better, at 0.60. Pairs that reacted in the laboratory were left out, though some are allowed here, such as Ti on MgO. The angle was not scored, and the height and the barrier are unchecked. Three pairs that were found later, on Y₂O₃ and BaTiO₃, were missed by 0.4 to 0.6 J/m², and leave those figures nearly as they are. Only 16 of the listed crystals were compared, so the rest are unchecked, as are films of Sb, Bi and compounds.", "properties": {"work of adhesion": {"bar": "missed, with an error in a change of 0.73 J/m² where at most 0.45 was allowed, and 73% of signs right where 80% were needed", "least_change_taken_as_resolved": "0.8 J/m²"}}, "failed": {"a work of adhesion's change between two substrates": "an error in a change of 0.68 J/m², against a bar of 0.45 and 0.60 for predicting no change"}}, "work_of_adhesion_J_per_m2": 0.55, "work_to_part_J_per_m2": 0.55, "work_to_part_before_sides_relax_J_per_m2": 0.61, "work_to_part_by_PET_MAD_J_per_m2": 0.17, "given_back_as_sides_relax_J_per_m2": {"film": 0.03, "ceramic": 0.03}, "contact_angle_degrees": 146, "metal_surface_energy_J_per_m2": 3.24, "ceramic_surface_energy_mean_of_both_faces_J_per_m2": 0.23, "first_layer_above_highest_ceramic_atom_angstrom": 2.61, "first_layer_to_nearest_ceramic_atom": {"Ru–Br": {"least_angstrom": 2.68, "mean_angstrom": 3.13, "film_atoms": 17, "film_atoms_near_the_least": 6, "near_means_within_angstrom": 0.35}, "Ru–La": {"least_angstrom": 4.19, "mean_angstrom": 4.45, "film_atoms": 17, "film_atoms_near_the_least": 11, "near_means_within_angstrom": 0.35}, "Ru–O": {"least_angstrom": 5.31, "mean_angstrom": 5.45, "film_atoms": 17, "film_atoms_near_the_least": 17, "near_means_within_angstrom": 0.35}}, "in_the_top_angstrom_of_a_cell_of_the_bare_face": "1 Br", "area_angstrom2": 103.0, "film_principal_strains": [0.0118, -0.0483], "angle_as_laid_between_film_shortest_in_plane_bond_and_face_shortest_repeat_degrees": 10.3, "k_mesh": [3, 3, 1], "electron_barrier_with_HSE06_edges_eV": 1.56, "ceramic_HSE06_gap_on_its_mesh_eV": 5.18, "barrier_range_over_the_middle_atoms_eV": 0.16, "barrier_definition": "The bulk's HSE06 conduction edge, lined up on the electrostatic potential at the slab's middle atoms, less the slab's r²SCAN+rVV10 Fermi level. The range is the span of those atoms' line-ups. That span is between single sites of a thin, relaxed slab, and isn't the mean's error. In 173 test designs the innermost atoms alone moved the mean by at most about 0.25 eV.", "bulk_HSE06_and_r2SCAN_edges_seconds_on_16_CPUs": 27, "crystals": ["LaOBr is indexed in P4/nmm, with a = 4.143 Å, c = 7.410 Å, as DFT relaxed it. It started from the Crystallography Open Database's entry 1530049, which PET-MAD relaxed first."], "structure_relaxed_by_PET_MAD": {"cell_angstrom": [[4.143, 8.287, 0.0], [-8.287, 8.287, 0.0], [0.0, 0.0, 33.002]], "elements": ["Br", "Br", "Br", "Br", "Br", "Br", "La", "La", "La", "La", "La", "La", "O", "O", "O", "O", "O", "O", "O", "O", "O", "O", "O", "O", "La", "La", "La", "La", "La", "La", "Br", "Br", "Br", "Br", "Br", "Br", "Br", "Br", "Br", "Br", "Br", "Br", "La", "La", "La", "La", "La", "La", "O", "O", "O", "O", "O", "O", "O", "O", "O", "O", "O", "O", "La", "La", "La", "La", "La", "La", "Br", "Br", "Br", "Br", "Br", "Br", "Ru", "Ru", "Ru", "Ru", "Ru", "Ru", "Ru", "Ru", "Ru", "Ru", "Ru", "Ru", "Ru", "Ru", "Ru", "Ru", "Ru", "Ru", "Ru", "Ru", "Ru", "Ru", "Ru", "Ru", "Ru", "Ru", "Ru", "Ru", "Ru", "Ru", "Ru", "Ru", "Ru", "Ru", "Ru", "Ru", "Ru", "Ru", "Ru", "Ru", "Ru", "Ru", "Ru", "Ru", "Ru", "Ru", "Ru", "Ru", "Ru", "Ru", "Ru", "Ru", "Ru", "Ru", "Ru", "Ru", "Ru", "Ru", "Ru", "Ru", "Ru", "Ru", "Ru", "Ru", "Ru", "Ru", "Ru", "Ru"], "positions_angstrom": [[-2.073, 4.141, 5.5], [-2.073, 8.285, 5.5], [-2.073, 12.428, 5.5], [-6.217, 8.285, 5.5], [2.07, 4.141, 5.5], [2.07, 8.285, 5.5], [-4.145, 6.213, 7.087], [-4.145, 10.357, 7.087], [-4.145, 14.5, 7.087], [-0.002, 2.07, 7.087], [-0.002, 6.213, 7.087], [-0.002, 10.357, 7.087], [-0.002, 12.429, 8.278], [-4.146, 8.285, 8.278], [-4.146, 12.429, 8.278], [4.141, 8.285, 8.278], [-0.002, 4.142, 8.278], [-0.002, 8.285, 8.278], [-2.074, 6.214, 8.278], [-2.074, 10.357, 8.278], [-2.074, 14.5, 8.278], [-6.217, 10.357, 8.278], [2.07, 6.214, 8.278], [2.07, 10.357, 8.278], [-2.074, 4.142, 9.472], [-2.074, 8.285, 9.472], [-2.074, 12.429, 9.472], [-6.217, 8.285, 9.472], [2.07, 4.142, 9.472], [2.07, 8.285, 9.472], [-4.143, 6.215, 10.97], [-4.143, 10.359, 10.97], [-4.143, 14.502, 10.97], [0.0, 2.072, 10.97], [-0.0, 6.215, 10.97], [0.0, 10.359, 10.97], [-2.053, 4.143, 13.105], [-2.049, 8.303, 13.091], [-2.07, 12.443, 13.09], [-6.234, 8.298, 13.092], [2.058, 4.173, 13.104], [2.074, 8.302, 13.113], [-4.132, 6.226, 14.518], [-4.149, 10.388, 14.519], [-4.159, 14.521, 14.565], [-0.004, 2.092, 14.579], [0.011, 6.243, 14.581], [0.02, 10.382, 14.565], [0.019, 12.463, 15.795], [-4.138, 8.308, 15.736], [-4.151, 12.443, 15.797], [4.132, 8.296, 15.817], [0.007, 4.169, 15.838], [0.023, 8.331, 15.817], [-2.068, 6.234, 15.77], [-2.071, 10.392, 15.773], [-2.062, 14.51, 15.77], [-6.208, 10.384, 15.769], [2.07, 6.243, 15.856], [2.089, 10.379, 15.858], [-2.07, 4.186, 16.988], [-2.088, 8.328, 16.93], [-2.067, 12.455, 16.95], [-6.194, 8.294, 16.927], [2.081, 4.154, 16.992], [2.077, 8.314, 17.026], [-4.099, 6.344, 18.503], [-4.189, 10.265, 18.484], [-4.056, 14.419, 18.484], [0.198, 2.027, 18.505], [-0.178, 6.352, 18.498], [-0.074, 10.509, 18.498], [-3.866, 14.04, 21.057], [-4.869, 16.466, 21.141], [-5.82, 18.895, 21.124], [0.822, 8.65, 21.136], [-0.206, 11.079, 21.058], [-1.204, 13.53, 21.107], [-2.144, 15.969, 21.121], [-3.165, 18.412, 21.058], [-4.096, 20.85, 21.135], [1.532, 13.024, 21.123], [0.518, 15.466, 21.057], [-0.45, 17.947, 21.044], [-1.441, 20.371, 21.123], [-6.541, 14.498, 21.127], [3.231, 14.999, 21.051], [2.22, 17.426, 21.121], [-2.871, 11.588, 21.115], [-2.65, 13.086, 23.173], [-3.616, 15.518, 23.204], [-4.587, 17.96, 23.206], [-6.304, 16.009, 23.222], [1.003, 10.166, 23.197], [0.03, 12.594, 23.183], [-0.933, 15.037, 23.199], [-1.912, 17.48, 23.163], [-2.888, 19.9, 23.197], [2.71, 12.115, 23.213], [1.745, 14.558, 23.173], [0.752, 16.979, 23.158], [-0.208, 19.416, 23.2], [-5.316, 13.574, 23.194], [-3.872, 22.35, 23.203], [3.44, 16.493, 23.191], [-1.665, 10.651, 23.199], [-3.865, 14.034, 25.374], [-4.84, 16.471, 25.374], [-5.815, 18.909, 25.374], [0.766, 8.672, 25.374], [-0.209, 11.109, 25.374], [-1.184, 13.546, 25.374], [-2.159, 15.984, 25.374], [-3.134, 18.421, 25.374], [-4.109, 20.858, 25.374], [1.497, 13.059, 25.374], [0.522, 15.496, 25.374], [-0.453, 17.934, 25.374], [-1.428, 20.371, 25.374], [-6.546, 14.521, 25.374], [3.203, 15.009, 25.374], [2.228, 17.446, 25.374], [-2.89, 11.597, 25.374], [-2.646, 13.059, 27.502], [-3.621, 15.496, 27.502], [-4.596, 17.934, 27.502], [-6.302, 15.984, 27.502], [1.01, 10.134, 27.502], [0.035, 12.572, 27.502], [-0.94, 15.009, 27.502], [-1.915, 17.446, 27.502], [-2.89, 19.884, 27.502], [2.716, 12.084, 27.502], [1.741, 14.522, 27.502], [0.766, 16.959, 27.502], [-0.209, 19.396, 27.502], [-5.327, 13.547, 27.502], [-3.865, 22.321, 27.502], [3.447, 16.471, 27.502], [-1.671, 10.622, 27.502]]}, "structure_relaxed_by_DFT": {"cell_angstrom": [[4.143, 8.287, 0.0], [-8.287, 8.287, 0.0], [0.0, 0.0, 33.002]], "elements": ["Br", "Br", "Br", "Br", "Br", "Br", "La", "La", "La", "La", "La", "La", "O", "O", "O", "O", "O", "O", "O", "O", "O", "O", "O", "O", "La", "La", "La", "La", "La", "La", "Br", "Br", "Br", "Br", "Br", "Br", "Br", "Br", "Br", "Br", "Br", "Br", "La", "La", "La", "La", "La", "La", "O", "O", "O", "O", "O", "O", "O", "O", "O", "O", "O", "O", "La", "La", "La", "La", "La", "La", "Br", "Br", "Br", "Br", "Br", "Br", "Ru", "Ru", "Ru", "Ru", "Ru", "Ru", "Ru", "Ru", "Ru", "Ru", "Ru", "Ru", "Ru", "Ru", "Ru", "Ru", "Ru", "Ru", "Ru", "Ru", "Ru", "Ru", "Ru", "Ru", "Ru", "Ru", "Ru", "Ru", "Ru", "Ru", "Ru", "Ru", "Ru", "Ru", "Ru", "Ru", "Ru", "Ru", "Ru", "Ru", "Ru", "Ru", "Ru", "Ru", "Ru", "Ru", "Ru", "Ru", "Ru", "Ru", "Ru", "Ru", "Ru", "Ru", "Ru", "Ru", "Ru", "Ru", "Ru", "Ru", "Ru", "Ru", "Ru", "Ru", "Ru", "Ru", "Ru", "Ru"], "positions_angstrom": [[-2.073, 4.141, 5.5], [-2.073, 8.285, 5.5], [-2.073, 12.428, 5.5], [-6.217, 8.285, 5.5], [2.07, 4.141, 5.5], [2.07, 8.285, 5.5], [-4.145, 6.213, 7.087], [-4.145, 10.357, 7.087], [-4.145, 14.5, 7.087], [-0.002, 2.07, 7.087], [-0.002, 6.213, 7.087], [-0.002, 10.357, 7.087], [-0.002, 12.429, 8.278], [-4.146, 8.285, 8.278], [-4.146, 12.429, 8.278], [4.141, 8.285, 8.278], [-0.002, 4.142, 8.278], [-0.002, 8.285, 8.278], [-2.074, 6.214, 8.278], [-2.074, 10.357, 8.278], [-2.074, 14.5, 8.278], [-6.217, 10.357, 8.278], [2.07, 6.214, 8.278], [2.07, 10.357, 8.278], [-2.074, 4.142, 9.472], [-2.074, 8.285, 9.472], [-2.074, 12.429, 9.472], [-6.217, 8.285, 9.472], [2.07, 4.142, 9.472], [2.07, 8.285, 9.472], [-4.143, 6.215, 10.97], [-4.143, 10.359, 10.97], [-4.143, 14.502, 10.97], [0.0, 2.072, 10.97], [0.0, 6.215, 10.97], [0.0, 10.359, 10.97], [-2.064, 4.142, 13.079], [-2.061, 8.293, 13.071], [-2.071, 12.436, 13.07], [-6.224, 8.292, 13.07], [2.066, 4.157, 13.078], [2.072, 8.292, 13.083], [-4.141, 6.222, 14.552], [-4.144, 10.369, 14.554], [-4.146, 14.511, 14.578], [0.0, 2.079, 14.584], [0.002, 6.227, 14.583], [0.006, 10.368, 14.577], [0.005, 12.446, 15.775], [-4.143, 8.293, 15.752], [-4.146, 12.432, 15.771], [4.14, 8.288, 15.783], [0.002, 4.156, 15.792], [0.006, 8.308, 15.787], [-2.075, 6.224, 15.763], [-2.074, 10.371, 15.763], [-2.064, 14.508, 15.763], [-6.211, 10.369, 15.762], [2.066, 6.227, 15.805], [2.078, 10.366, 15.804], [-2.073, 4.16, 16.977], [-2.082, 8.299, 16.958], [-2.07, 12.44, 16.963], [-6.203, 8.294, 16.96], [2.077, 4.146, 16.978], [2.073, 8.297, 16.995], [-4.125, 6.256, 18.478], [-4.146, 10.33, 18.44], [-4.096, 14.468, 18.411], [0.081, 2.054, 18.442], [-0.096, 6.274, 18.453], [-0.041, 10.422, 18.442], [-3.864, 14.036, 21.042], [-4.868, 16.464, 21.116], [-5.817, 18.903, 21.099], [0.813, 8.65, 21.112], [-0.201, 11.093, 21.04], [-1.206, 13.535, 21.09], [-2.151, 15.978, 21.105], [-3.144, 18.406, 21.055], [-4.099, 20.846, 21.118], [1.537, 13.023, 21.11], [0.518, 15.484, 21.055], [-0.456, 17.936, 21.051], [-1.444, 20.373, 21.11], [-6.54, 14.499, 21.106], [3.225, 15.001, 21.038], [2.226, 17.423, 21.113], [-2.884, 11.59, 21.094], [-2.641, 13.073, 23.131], [-3.61, 15.526, 23.181], [-4.596, 17.955, 23.168], [-6.305, 16.012, 23.177], [1.014, 10.153, 23.157], [0.039, 12.602, 23.15], [-0.955, 15.038, 23.184], [-1.917, 17.463, 23.14], [-2.879, 19.909, 23.171], [2.7, 12.117, 23.18], [1.741, 14.544, 23.154], [0.772, 16.978, 23.135], [-0.212, 19.426, 23.193], [-5.329, 13.564, 23.156], [-3.865, 22.342, 23.165], [3.437, 16.506, 23.168], [-1.683, 10.645, 23.17], [-3.864, 14.03, 25.317], [-4.839, 16.467, 25.317], [-5.814, 18.904, 25.317], [0.766, 8.667, 25.317], [-0.208, 11.105, 25.317], [-1.183, 13.542, 25.317], [-2.158, 15.979, 25.317], [-3.133, 18.417, 25.317], [-4.108, 20.854, 25.317], [1.498, 13.055, 25.317], [0.523, 15.492, 25.317], [-0.452, 17.929, 25.317], [-1.427, 20.366, 25.317], [-6.546, 14.517, 25.317], [3.204, 15.004, 25.317], [2.229, 17.442, 25.317], [-2.89, 11.592, 25.317], [-2.646, 13.055, 27.444], [-3.621, 15.492, 27.444], [-4.596, 17.929, 27.444], [-6.302, 15.979, 27.444], [1.01, 10.13, 27.444], [0.035, 12.567, 27.444], [-0.94, 15.004, 27.444], [-1.915, 17.442, 27.444], [-2.89, 19.879, 27.444], [2.716, 12.08, 27.444], [1.741, 14.517, 27.444], [0.766, 16.954, 27.444], [-0.208, 19.392, 27.444], [-5.327, 13.542, 27.444], [-3.864, 22.316, 27.444], [3.448, 16.467, 27.444], [-1.671, 10.617, 27.444]]}, "notes_on_the_results": {"warnings": ["The ceramic itself would cleave for less than the work of adhesion, at 0.47 J/m²."]}, "run_times": ["search of a film's placings with PET-MAD (140 atoms): 82 s on 16 vCPUs (AMD EPYC).", "r²SCAN+rVV10 relaxation of a slab, 5 runs (68 to 140 atoms): 43 to 620 s each on 16 vCPUs (AMD EPYC, Intel Xeon).", "r²SCAN+rVV10 levels of a slab (140 atoms): 212 s on 16 vCPUs (Intel Xeon)."]}